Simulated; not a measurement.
{"formula": "Ba2AlAmO5", "space_group": "P2_1", "property": "electric field gradients and quadrupole couplings", "method": {"name": "r²SCAN", "program": "dft", "known_error": "In our tests on 74 crystals, none a known magnet or with a U, 83 quadrupole couplings lay typically 10% from the measured ones, but small ones can be far off, and in four salts with nearly degenerate d orbitals Fe's Mössbauer splittings were mostly 1.6 to 3 times too large."}, "notes": ["The gradients are for atoms at rest. Vzz is the tensor's principal value of largest size. A coupling is the size of eQVzz/h, for the isotope's tabulated quadrupole moment Q (Stone, IAEA, INDC(NDS)-0833, 2021). A site's number counts its element's sites in the structure's order.", "Spin–orbit coupling is left out, which can move the gradients at and beside Am. In our tests it moved some heavy elements' by next to nothing, and Bi's in Bi₂Se₃ by over half.", "The gradients are those of the magnetic state, whose order, uneven filling of the orbitals or slight distortion can give a site a gradient or an asymmetry that the structure's symmetry forbids. Where it makes a site's atoms differ, the largest is given. An NQR line leaves out the hyperfine field of that order, which would split it.", "The remaining notes are on the crystal's structure and ground state.", "Nearly all the compounds of Am from which the hull is built are copies of like elements' compounds, so a missing competing phase is likelier than usual.", "A partly filled 5f shell has several states in r²SCAN, and a calculation can end in one that is up to 0.1 eV per atom above the lowest, with another gap and another ranking of the magnetic orders. In our tests against measurement, r²SCAN bound trivalent americium too weakly, by about 0.8 eV for each Am atom, and tetravalent by 0.4. So it can make americium divalent where it really isn't.", "The ground state's moments on americium are the spins alone, without the orbital moments that spin–orbit coupling brings. In trivalent americium, the usual kind, the orbital moment cancels the spin, so americium may really have no moment.", "r²SCAN puts the filled 5f levels of americium too high and the empty ones too low, so the real gap may be much wider than r²SCAN's, as it was by 1.5 to 2 eV in our tests of three dioxides.", "The ground state's two gaps alone don't show whether spin–orbit coupling has inverted the bands.", "With spin–orbit coupling a gap in r²SCAN is usually too narrow, unless the bands are inverted, so it needn't be nearer the real one than the gap without.", "r²SCAN can choose the wrong magnetic order, or give one to a crystal that really has none."], "caution": "Some of these results are doubtful; see the notes after them.", "structure": {"cell": {"a": 7.31, "b": 6.094, "c": 7.503, "beta": 117.1}, "sites": [["Ba", "2a", 0.1296, -0.0017, 0.3958], ["Ba", "2a", 0.3104, 0.5, 0.1369], ["Al", "2a", 0.1653, 0.9895, 0.8399], ["Am", "2a", 0.4021, 0.4992, 0.6618], ["O", "2a", 0.0952, 0.5139, 0.3425], ["O", "2a", 0.2119, 0.0105, 0.091], ["O", "2a", 0.2445, 0.7295, 0.7926], ["O", "2a", 0.298, 0.1968, 0.7812], ["O", "2a", 0.4957, 0.7702, 0.504]], "relaxed_in": "r²SCAN", "starting_structure": "a guess, made by putting other elements into another crystal's structure, with its cell estimated from like compounds, by learned potentials and a fit to DFT's volumes"}, "values": {"sites": {"Ba1": {"Vzz_1e21_V_per_m2": -10.3, "asymmetry": 0.62, "isotope": "137Ba", "quadrupole_coupling_size_MHz": 58.7, "highest_NQR_line_MHz": 31.1}, "Ba2": {"Vzz_1e21_V_per_m2": -17.1, "asymmetry": 0.21, "isotope": "137Ba", "quadrupole_coupling_size_MHz": 97.7, "highest_NQR_line_MHz": 49.2}, "Al": {"Vzz_1e21_V_per_m2": -1.05, "asymmetry": 0.63, "Vzz_axis": "at 13° to its shortest bond (to O)", "isotope": "27Al", "quadrupole_coupling_size_MHz": 3.74, "highest_NQR_line_MHz": 1.05}, "Am": {"Vzz_1e21_V_per_m2": null}, "O1": {"Vzz_1e21_V_per_m2": 1.56, "asymmetry": 0.78, "isotope": "17O", "quadrupole_coupling_size_MHz": 0.967, "highest_NQR_line_MHz": 0.265}, "O2": {"Vzz_1e21_V_per_m2": -0.98, "asymmetry": 0.75, "isotope": "17O", "quadrupole_coupling_size_MHz": 0.607, "highest_NQR_line_MHz": 0.167}, "O3": {"Vzz_1e21_V_per_m2": -1.3, "asymmetry": 0.63, "isotope": "17O", "quadrupole_coupling_size_MHz": 0.808, "highest_NQR_line_MHz": 0.227}, "O4": {"Vzz_1e21_V_per_m2": 0.89, "asymmetry": 0.87, "isotope": "17O", "quadrupole_coupling_size_MHz": 0.548, "highest_NQR_line_MHz": 0.148}, "O5": {"Vzz_1e21_V_per_m2": 1.02, "asymmetry": 0.92, "isotope": "17O", "quadrupole_coupling_size_MHz": 0.632, "highest_NQR_line_MHz": 0.169}}}, "ground_state": {"method": "r²SCAN", "program": "dft", "energy_above_hull_meV_per_atom": 3, "magnetic_order": "ferromagnetic", "kind_of_order_is_decided_in_this_method": false}, "notes_on_the_results": {"notes": ["In 10²¹ V/m², Vzz comes out as −33.3 (asymmetry 0.98) at Am. That isn't given as a value, since the f shell may be partly filled, and this calculation can't be relied on for which of its orbitals are filled.", "By Löwdin's projections, Al's p orbital along the axis of Vzz holds 0.45 electrons, and the two across it 0.44 each on average. These counts move charge from anions to cations, so they compare only between sites with like neighbours, and to about 0.03 electron. In our tests an imbalance of under 0.2 electron followed the gradient poorly.", "Where the asymmetry is near 1, Vzz's sign and axis say little.", "The remaining notes are on the crystal's structure and ground state.", "The magnetic order is undecided, since the lowest states are too close to rank with confidence."]}, "run_times": {"this_property": ["r²SCAN single point with electric field gradients (18 atoms, 192 k-points, spin-polarised): 73 s on 16 vCPUs (AMD EPYC).", "r²SCAN single point (18 atoms, 192 k-points, spin-polarised): 2.6 min on 16 vCPUs (Intel Xeon).", "Together these used 61 vCPU-minutes."]}}